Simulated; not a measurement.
{"material": "amorphous SiO₂/largely crystalline HfO₂ with an oxide layer of 75% V and 25% Mg", "family": "dipole layers between amorphous silica and largely crystalline hafnia", "design": {"dopant": "Mg", "codopant": "V", "share": 75}, "added_cations_1e14_per_cm2": {"Mg": 1.81, "V": 5.44}, "method": "Learned potentials made this structure. NEP89 quenched the two films, and PET-MAD relaxed them, and then, with every mass set to 25 u, melted the middle of the stack at 5000 K, held it at 3200 K for 4.5 ps, cooled it to 1400 K in 9 ps and then to 100 K, and relaxed it. r²SCAN at 500 eV (PAW, Γ point, dipole correction) then relaxed it for up to 12 steps, towards 0.12 eV/Å. Atoms tagged 0 stayed where the potentials put them, and those tagged 2 moved as one body. The undoped stacks' and crystalline oxides' values were calculated beforehand in the DFT code, with the same PAW files. A threshold shift is the vacuum step of a blank, which is the same stack with a layer of HfO₂, less this stack's.", "check_against_measurements": "This method missed its check: for six elements, differences between mean shifts were 0.32 V off, where 0.25 was allowed and predicting no change gives 0.44. That supports a large change's direction, and not its size. The other quantities are unchecked. No measured shift was compared for V.", "limits": "There is no silicon channel, gate metal or fixed charge, and the layer was put at the interface by hand. The potentials have no explicit long-range electrostatics. PET-MAD's energies favour large dipoles more than r²SCAN's do, so it probably exaggerates differences between layers. The slab's free faces can set its gap. The melt's height is fixed by an assumed volume for each oxide, which the added thickness mostly repeats.", "note": "This is one small glass. Its step scatters from glass to glass by 0.6 to 1.2 V, depending on the layer, so only the mean of many is a prediction. A state's shares are as the DFT code divides it among the atoms, and another division would give other shares.", "zero_of_the_shifts": "The blank only adds HfO₂ to HfO₂, which should shift nothing, yet its vacuum step lies 0.26 ± 0.05 V from that of the stack with no layer, for an unknown cause. So the zero of these shifts is unsure by about that much, and those from the blank were mostly more negative than the measured ones. This layer's mean shift is negative from the blank and positive from the stack with no layer, so the calculation doesn't show which way it moves a threshold.", "threshold_shift_of_all_cells_V": {"mean": -0.154, "standard_error": 0.07, "cells": 122, "mean_from_the_stack_with_no_layer": 0.121}, "r2SCAN": {"vacuum_step_hafnia_less_silica_eV": -1.089, "slab_gap_eV": 1.754, "highest_filled_state_shares": {"O": 0.94, "Si": 0.0, "Hf": 0.05, "V": 0.01, "Mg": 0.0}, "lowest_empty_state_shares": {"O": 0.21, "Si": 0.0, "Hf": 0.01, "V": 0.77, "Mg": 0.0}, "threshold_shift_V": -0.839, "largest_force_left_eV_per_angstrom": 0.092, "dopants": {"Mg": {"effective_coordination_number": 4.31, "oxygen_bond_angstrom": 2.019, "share_of_its_oxygens_on_Si": 0.22, "share_of_its_oxygens_on_Hf": 0.44}, "V": {"effective_coordination_number": 3.78, "oxygen_bond_angstrom": 1.724, "share_of_its_oxygens_on_Si": 0.23, "share_of_its_oxygens_on_Hf": 0.41}}, "Si_O_Si_bridges": 45, "oxygens_on_one_Si": 6, "O_O_bonds": 0}, "structure_from_the_learned_potentials": {"cell_angstrom": [10.5, 10.5, 30.0], "elements": "O O O O Si O O Si Si Si O O Si O O O O Si Si O O O O O Si Si O Si O O O O O Si Si Si O Si Si Si Si O O O O O O Si O O O O O O O O O O Si Si Si O O Si O O Si O O O Si O O O O O Hf O O Hf O O O O Hf O O O O O O O Hf O Hf O Hf O O Hf O O Hf Hf Hf Hf O Hf Hf O O Hf O O Hf O O O O O O Hf Hf O Hf O O O O O Hf Hf Hf O O Hf O Hf O O Hf O O O O O O O O O V V V O O O V Mg O O O O V O V O O Mg O", "tags": "1011010000011000100100010110010101111111100011011001010111101110100100012111122221221221111122111222111211122112121221212111211212122222122112221111111111111111111111111", "positions_angstrom": [[1.275, 1.594, 12.283], [8.428, 9.501, 7.608], [1.31, 2.486, 9.73], [9.153, 5.039, 16.541], [6.46, 1.243, 6.132], [7.349, 3.143, 12.133], [7.334, 5.438, 5.849], [0.918, 10.482, 6.646], [5.293, 10.36, 8.376], [8.407, 6.592, 6.307], [3.147, 2.494, 6.215], [9.524, 4.56, 12.596], [7.212, 7.668, 11.183], [2.041, 4.934, 6.185], [6.105, 4.55, 8.099], [6.341, 0.931, 7.724], [5.084, 10.289, 9.963], [0.314, 2.493, 8.459], [7.405, 8.448, 8.304], [1.727, 10.409, 10.193], [0.814, 1.424, 7.368], [8.409, 8.034, 5.477], [5.873, 8.886, 7.915], [4.498, 5.056, 10.397], [0.693, 5.272, 7.053], [4.482, 0.38, 11.336], [5.6, 1.233, 12.134], [3.574, 0.929, 6.26], [9.287, 2.164, 8.852], [5.574, 2.887, 9.979], [3.861, 0.274, 7.736], [3.894, 9.631, 12.192], [2.281, 0.068, 5.748], [0.576, 9.576, 9.434], [0.2, 1.013, 13.343], [9.708, 6.002, 11.835], [4.581, 8.215, 14.462], [1.29, 6.719, 9.791], [8.956, 1.228, 10.089], [8.954, 3.054, 12.466], [0.175, 8.575, 13.548], [7.872, 6.982, 7.799], [10.147, 10.115, 5.697], [5.003, 0.852, 5.462], [7.283, 8.421, 12.556], [0.485, 8.099, 10.023], [0.218, 3.897, 7.718], [6.466, 2.189, 11.146], [3.435, 1.554, 10.989], [9.927, 5.966, 6.282], [1.153, 6.205, 8.28], [5.653, 7.268, 10.766], [7.592, 0.254, 5.471], [10.139, 7.222, 12.837], [3.555, 4.084, 8.226], [7.4, 1.111, 10.362], [2.88, 7.022, 10.038], [6.841, 10.253, 15.158], [1.861, 1.406, 10.8], [6.264, 4.364, 6.467], [4.214, 6.562, 10.865], [9.721, 10.344, 9.863], [0.48, 5.743, 10.821], [4.898, 4.13, 9.139], [9.556, 2.16, 11.26], [6.743, 2.852, 6.017], [3.355, 4.049, 6.6], [10.291, 10.002, 12.811], [0.94, 9.397, 7.85], [4.732, 4.597, 5.911], [8.635, 9.6, 5.999], [7.631, 8.549, 9.882], [4.45, 9.5, 22.723], [9.892, 0.33, 16.923], [8.061, 6.08, 18.743], [5.572, 8.695, 19.661], [9.743, 4.128, 19.183], [7.219, 0.753, 24.482], [1.921, 9.498, 22.517], [0.679, 2.5, 24.105], [7.219, 7.756, 24.494], [0.412, 2.559, 18.74], [7.219, 4.248, 24.489], [4.776, 4.254, 24.531], [4.026, 7.76, 18.907], [4.776, 7.748, 24.534], [4.455, 2.502, 22.718], [8.082, 7.669, 20.845], [8.417, 0.814, 20.906], [8.372, 2.467, 18.841], [3.037, 4.369, 20.904], [0.477, 7.816, 20.731], [5.924, 2.5, 24.111], [9.698, 9.499, 22.726], [4.137, 4.422, 19.141], [2.799, 6.018, 18.841], [7.118, 2.404, 20.41], [4.777, 0.752, 24.534], [7.17, 6.008, 22.534], [5.923, 9.5, 24.115], [4.191, 4.187, 17.184], [3.038, 7.727, 20.829], [9.679, 0.773, 18.935], [0.674, 6.0, 24.107], [1.817, 2.418, 20.37], [1.76, 9.512, 20.372], [4.014, 0.377, 14.9], [3.336, 7.75, 23.002], [5.919, 6.001, 24.115], [8.372, 4.3, 20.807], [0.564, 4.155, 20.674], [8.583, 7.752, 23.016], [5.898, 3.965, 20.146], [7.169, 9.502, 22.529], [6.933, 5.841, 20.425], [4.453, 6.002, 22.715], [10.031, 4.254, 24.536], [0.566, 0.698, 20.406], [1.972, 7.753, 24.481], [6.486, 5.515, 16.757], [9.699, 6.004, 22.721], [1.582, 6.018, 20.451], [6.992, 9.692, 20.426], [3.029, 0.678, 20.915], [3.339, 4.251, 22.999], [5.894, 0.897, 20.096], [9.804, 8.742, 14.92], [1.926, 2.503, 22.517], [5.347, 0.482, 17.338], [1.972, 4.247, 24.474], [4.619, 3.811, 15.409], [3.341, 0.75, 23.0], [8.587, 4.252, 23.014], [10.032, 0.752, 24.534], [9.702, 2.504, 22.722], [0.678, 9.498, 24.106], [0.061, 5.98, 19.018], [8.589, 0.751, 23.011], [1.972, 0.748, 24.47], [2.989, 2.926, 14.755], [9.524, 7.78, 19.315], [1.923, 6.007, 22.521], [10.03, 7.748, 24.538], [7.174, 2.506, 22.528], [3.708, 6.781, 12.419], [7.31, 7.356, 15.526], [8.275, 6.383, 11.17], [9.479, 2.072, 13.675], [9.349, 7.684, 17.204], [1.49, 9.113, 16.362], [2.584, 1.321, 15.344], [8.208, 6.271, 16.908], [3.512, 8.3, 13.259], [1.8, 8.438, 13.708], [3.378, 2.532, 19.156], [8.354, 9.583, 19.01], [5.602, 0.685, 15.725], [7.816, 8.837, 14.302], [1.014, 0.799, 14.718], [5.266, 6.193, 19.5], [3.05, 9.512, 18.839], [4.971, 5.634, 14.65], [5.668, 6.717, 15.802], [5.952, 2.379, 15.391], [10.449, 9.229, 16.685], [2.552, 1.348, 16.925], [4.69, 7.467, 16.949], [4.179, 0.696, 19.017], [0.311, 9.285, 18.68]]}, "structure_after_r2SCAN": {"cell_angstrom": [10.5, 10.5, 30.0], "elements": "O O O O Si O O Si Si Si O O Si O O O O Si Si O O O O O Si Si O Si O O O O O Si Si Si O Si Si Si Si O O O O O O Si O O O O O O O O O O Si Si Si O O Si O O Si O O O Si O O O O O Hf O O Hf O O O O Hf O O O O O O O Hf O Hf O Hf O O Hf O O Hf Hf Hf Hf O Hf Hf O O Hf O O Hf O O O O O O Hf Hf O Hf O O O O O Hf Hf Hf O O Hf O Hf O O Hf O O O O O O O O O V V V O O O V Mg O O O O V O V O O Mg O", "tags": "1011010000011000100100010110010101111111100011011001010111101110100100012111122221221221111122111222111211122112121221212111211212122222122112221111111111111111111111111", "positions_angstrom": [[1.202, 1.47, 12.332], [8.428, 9.501, 7.608], [1.28, 2.439, 9.762], [8.635, 4.836, 16.364], [6.46, 1.243, 6.132], [7.309, 3.104, 12.139], [7.334, 5.438, 5.849], [0.918, 10.482, 6.646], [5.293, 10.36, 8.376], [8.407, 6.592, 6.307], [3.147, 2.494, 6.215], [9.471, 4.528, 12.594], [7.17, 7.663, 11.205], [2.041, 4.934, 6.185], [6.105, 4.55, 8.099], [6.341, 0.931, 7.724], [5.032, 10.266, 9.964], [0.314, 2.493, 8.459], [7.405, 8.448, 8.304], [1.704, 10.358, 10.215], [0.814, 1.424, 7.368], [8.409, 8.034, 5.477], [5.873, 8.886, 7.915], [4.496, 5.08, 10.386], [0.693, 5.272, 7.053], [4.444, 0.332, 11.358], [5.586, 1.175, 12.124], [3.574, 0.929, 6.26], [9.287, 2.164, 8.852], [5.528, 2.875, 9.993], [3.861, 0.274, 7.736], [3.866, 9.59, 12.264], [2.281, 0.068, 5.748], [0.548, 9.558, 9.431], [0.125, 0.944, 13.424], [9.651, 5.966, 11.828], [4.447, 8.073, 14.575], [1.237, 6.701, 9.798], [8.935, 1.225, 10.081], [8.912, 3.018, 12.477], [0.031, 8.488, 13.652], [7.872, 6.982, 7.799], [10.147, 10.115, 5.697], [5.003, 0.852, 5.462], [7.235, 8.368, 12.608], [0.424, 8.077, 10.003], [0.218, 3.897, 7.718], [6.431, 2.156, 11.143], [3.382, 1.505, 11.064], [9.927, 5.966, 6.282], [1.153, 6.205, 8.28], [5.594, 7.305, 10.795], [7.592, 0.254, 5.471], [10.107, 7.161, 12.836], [3.555, 4.084, 8.226], [7.375, 1.107, 10.333], [2.822, 7.011, 10.066], [6.641, 9.984, 15.403], [1.81, 1.351, 10.846], [6.264, 4.364, 6.467], [4.17, 6.573, 10.872], [9.701, 10.34, 9.859], [0.413, 5.713, 10.799], [4.898, 4.13, 9.139], [9.52, 2.144, 11.266], [6.743, 2.852, 6.017], [3.355, 4.049, 6.6], [10.169, 9.931, 12.953], [0.94, 9.397, 7.85], [4.732, 4.597, 5.911], [8.635, 9.6, 5.999], [7.602, 8.535, 9.893], [3.94, 9.071, 22.931], [9.538, -0.028, 17.096], [7.594, 5.621, 18.812], [5.125, 8.274, 19.852], [9.279, 3.704, 19.429], [6.709, 0.325, 24.691], [1.411, 9.069, 22.725], [0.169, 2.071, 24.313], [6.708, 7.327, 24.702], [-0.045, 2.154, 18.953], [6.708, 3.82, 24.697], [4.265, 3.825, 24.739], [3.573, 7.334, 19.12], [4.265, 7.319, 24.742], [3.944, 2.073, 22.926], [7.63, 7.228, 20.999], [7.935, 0.398, 21.114], [7.904, 2.05, 19.046], [2.529, 3.949, 21.131], [-0.008, 7.394, 20.882], [5.414, 2.072, 24.32], [9.187, 9.071, 22.934], [3.695, 3.998, 19.429], [2.353, 5.582, 19.056], [6.634, 1.973, 20.62], [4.267, 0.324, 24.742], [6.66, 5.58, 22.742], [5.412, 9.071, 24.323], [3.98, 3.702, 17.517], [2.566, 7.303, 21.022], [9.209, 0.374, 19.096], [0.163, 5.572, 24.316], [1.334, 1.987, 20.583], [1.301, 9.089, 20.564], [3.869, 0.173, 15.06], [2.826, 7.322, 23.21], [5.408, 5.572, 24.323], [7.898, 3.884, 21.008], [0.075, 3.742, 20.908], [8.073, 7.323, 23.224], [5.43, 3.561, 20.438], [6.658, 9.073, 22.738], [6.511, 5.435, 20.587], [3.943, 5.574, 22.923], [9.521, 3.825, 24.744], [0.08, 0.248, 20.563], [1.462, 7.325, 24.689], [6.007, 5.212, 16.666], [9.189, 5.575, 22.93], [1.103, 5.6, 20.646], [6.542, 9.269, 20.62], [2.53, 0.247, 21.123], [2.829, 3.823, 23.208], [5.424, 0.467, 20.298], [9.6, 8.495, 15.0], [1.415, 2.074, 22.725], [5.065, 0.192, 17.548], [1.462, 3.819, 24.682], [4.618, 3.68, 15.782], [2.83, 0.322, 23.208], [8.076, 3.824, 23.222], [9.522, 0.323, 24.742], [9.191, 2.075, 22.93], [0.167, 9.069, 24.315], [-0.398, 5.538, 19.181], [8.079, 0.323, 23.22], [1.462, 0.32, 24.679], [2.989, 2.767, 15.048], [9.068, 7.356, 19.43], [1.412, 5.578, 22.729], [9.52, 7.32, 24.746], [6.664, 2.078, 22.736], [3.629, 6.819, 12.427], [6.88, 7.15, 15.64], [8.216, 6.364, 11.176], [9.429, 2.046, 13.691], [8.909, 7.337, 17.301], [1.174, 8.828, 16.542], [2.475, 1.18, 15.516], [7.717, 5.971, 16.952], [3.395, 8.282, 13.329], [1.692, 8.402, 13.784], [2.908, 2.117, 19.412], [7.915, 9.176, 19.197], [5.422, 0.454, 15.956], [7.591, 8.598, 14.456], [0.904, 0.739, 14.818], [4.838, 5.779, 19.672], [2.61, 9.093, 19.038], [4.365, 5.495, 14.82], [5.151, 6.619, 15.824], [5.838, 2.138, 15.676], [10.127, 8.88, 16.859], [2.362, 1.068, 17.095], [4.236, 7.166, 17.111], [3.733, 0.302, 19.147], [-0.115, 8.829, 18.808]]}, "run_times": ["melt and quench of 2 cells with the learned potential PET-MAD, 64 runs (169 atoms): 4,422 to 5,879 s each on 4 vCPUs (AMD EPYC).", "r²SCAN relaxation, 128 runs (169 atoms): 109 to 1,428 s each on 16 vCPUs (AMD EPYC, Intel Xeon).", "HSE06 single point, 4 runs (169 atoms): 686 to 1,022 s each on 16 vCPUs (AMD EPYC)."]}